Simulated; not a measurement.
{"formula": "K5NaCe2(SO4)6", "space_group": "C2/m", "property": "a calculation that gave no result", "of": {"calculation": "a slab", "settings": {"faces": 3, "most_electrons": 3000, "hybrid_electrons": 1650, "states": true, "thickness": 12, "hybrid": true}, "face": "(0 0 1)", "cut": "1 of 2"}, "method": {"name": "a slab, for the crystal as relaxed in r²SCAN+U (U = 1 eV on Ce)", "program": "dft"}, "notes": ["The remaining notes are on the crystal's structure and ground state.", "In our tests on UO₂, CeO₂ and CeF₃, the gap in r²SCAN+U was about 1 to 3 eV too narrow (against the measured gaps in Chen and Kaltsoyannis, J. Phys. Chem. C 126, 11426, 2022; Lukens et al., Chemical Science, 2023; and Itoh et al., Journal of Luminescence, 2009).", "r²SCAN+U can choose the wrong magnetic order, or give one to a crystal that really has none."], "caution": "The crystal's structure or ground state is in some doubt; see the notes after the results.", "structure": {"cell": {"a": 9.212, "b": 16.353, "c": 7.726, "beta": 110.73}, "sites": [["K", "2a", 0, 0, 0], ["K", "8j", 0.2235, 0.3441, 0.6189], ["Na", "2c", 0, 0, 0.5], ["Ce", "4g", 0, 0.3571, 0], ["S", "4i", 0.4032, 0, 0.6928], ["S", "8j", 0.1256, 0.1649, 0.8167], ["O", "4i", 0.2687, 0, 0.5214], ["O", "4i", 0.3569, 0, 0.8599], ["O", "8j", -0.0011, 0.4253, 0.7061], ["O", "8j", 0.0174, 0.1, 0.7208], ["O", "8j", 0.0357, 0.2412, 0.8095], ["O", "8j", 0.2143, 0.1407, 0.011], ["O", "8j", 0.2435, 0.1805, 0.7291]], "relaxed_in": "r²SCAN+U (U = 1 eV on Ce)", "starting_structure": "a measured one from the Crystallography Open Database"}, "ground_state": {"method": "r²SCAN+U", "program": "dft", "energy_above_hull_meV_per_atom": 0, "magnetic_order": "ferromagnetic", "kind_of_order_is_decided_in_this_method": false}, "notes_on_the_results": {"notes": ["The slab of (0 0 1) gave no values. A run needed more time or memory than it was given.", "The remaining notes are on the crystal's structure and ground state.", "The magnetic order is undecided, since the lowest states are too close to rank with confidence.", "An order of the f orbitals shifts atoms by up to 0.01 Å, which is averaged out in the structure that is given."]}, "run_times": {"this_calculation": ["The learned potential PET-OMat, first guess at the structure, which DFT may not use (38 atoms): 20 s on 4 vCPUs (AMD EPYC).", "The learned potential PET-OMat, screening and relaxations of candidate slabs, 4 runs: from 2.4 min (at most 96 atoms, 1 face) to 14 min (at most 200 atoms, 8 faces) on 16 vCPUs (AMD EPYC), summing to 25 min.", "r²SCAN+U single point, with its SCF unconverged (228 atoms, 4 k-points, spin-polarised, cell with vacuum): 1.7 h on 32 vCPUs (Intel Xeon).", "r²SCAN+U single point, with its SCF unconverged, 2 runs (114 atoms, 9 k-points, spin-polarised, cell with vacuum): 54 to 80 min each on 16 vCPUs (Intel Xeon).", "r²SCAN+U single point, out of memory, 2 runs (228 atoms, 4 k-points, spin-polarised, cell with vacuum): 31 to 60 s each on 32 vCPUs.", "r²SCAN+U relaxation in a fixed cell, 2 runs (spin-polarised): 13 min (38 atoms, 3×3×3 k-mesh, 8 steps) and 68 min (76 atoms, 6 k-points, cell with vacuum, 14 steps) on 16 vCPUs (Intel Xeon).", "r²SCAN+U single point, 3 runs (spin-polarised): from 50 s (38 atoms, 36 k-points) to 4.7 min (76 atoms, 9 k-points, cell with vacuum) on 16 vCPUs, summing to 7.2 min.", "r²SCAN+U single point (114 atoms, 9 k-points, spin-polarised, cell with vacuum): 2.9 h on 32 vCPUs (Intel Xeon).", "r²SCAN+U single point, unfinished, 2 runs (114 atoms, spin-polarised, cell with vacuum): 17 s (36 k-points) and 5.0 h (9 k-points) on 32 vCPUs (Intel Xeon).", "r²SCAN+U single point with band energies (38 atoms, 20 k-points, bands at 1 k-point, spin-polarised): 46 s on 16 vCPUs (AMD EPYC).", "HSE06 single point with band energies (38 atoms, 20 k-points, bands at 4 k-points, spin-polarised): 22 min on 32 vCPUs (Intel Xeon).", "Together these used 386 vCPU-hours."]}}